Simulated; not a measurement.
{"formula": "AgCNH2S2", "space_group": "I-42d", "property": "band gap", "method": {"name": "HSE06, without phonons or spin–orbit coupling, but for the values that name the coupling", "program": "dft", "known_error": "In our tests on 80 compounds of Cu or Ag, HSE06 missed the measured gap by 0.35 eV on average, and was usually too narrow."}, "notes": ["HSE06's band edges were sought on its k-mesh, at points where the ground state's bands lie at or near their edges, and where its own levels pointed to a narrower gap. So a place that symmetry doesn't fix is usually taken from those bands, and is only rough.", "Coordinates of k are in the reciprocal axes of the conventional cell."], "values": {"band_gap_eV": 2.96, "gap_type": "indirect", "valence_top_at": "near k = (0.2, 0, 0.2)", "conduction_bottom_at": "near k = (0, 0, 0.54)", "least_direct_gap_eV": 3.04, "least_direct_gap_at": "near k = (0, 0, 0.49)", "band_gap_with_spin_orbit_eV": 2.94}, "structure": {"cell": {"a": 8.057, "c": 12.046}, "sites": [["Ag", "8c", 0, 0, 0.151], ["C", "8d", 0.369, 0.25, 0.125], ["N", "8d", 0.5327, 0.25, 0.125], ["H", "16e", 0.0975, 0.6558, 0.589], ["S", "16e", 0.1006, 0.734, 0.9509]], "relaxed_in": "r²SCAN", "starting_structure": "a calculated one from the Materials Project"}, "ground_state": {"method": "r²SCAN", "program": "dft", "energy_above_hull_meV_per_atom": 76, "band_gap_eV": 2.18, "magnetic_order": "none"}, "notes_on_the_results": {"notes": ["At their nearest, the two edges' k-points lie 0.24 Å⁻¹ apart.", "The gap with spin–orbit coupling is HSE06's, less the 0.02 eV that the coupling takes from the gap in r²SCAN on this structure."]}, "run_times": {"this_property": ["HSE06 single point with band energies (28 atoms, 3×3×3 k-mesh, bands at 7 k-points): 55 s on 16 vCPUs (AMD EPYC).", "r²SCAN+SOC single point with band energies (28 atoms, 3×3×3 k-mesh, with a search for the band edges over many further k-points): 65 s on 16 vCPUs (AMD EPYC).", "Together these used 32 vCPU-minutes.", "Of these, the runs added for a study of the band edges with spin–orbit coupling (methods run: r²SCAN+SOC) used 17 vCPU-minutes.", "A calculation may also rest on runs that weren't added for it."]}}